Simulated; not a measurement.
{"formula": "TiCrB4", "space_group": "P6/mmm", "property": "relaxed structure and formation energy", "method": {"name": "r²SCAN", "program": "dft", "known_error": "On magnetic metals in our tests, it missed measured formation enthalpies by 0.08 eV per atom and volumes by 2% on average. Its competing phases and elements may have used any of our builds. Put on one zero, their energies agreed within 0.13 meV per atom in nine of ten, but about one magnetic run in fifty ended in another state."}, "notes": ["A learned potential took the relaxation's first steps, and DFT finished it. No distortion of lower symmetry was looked for, except any that an order of spins or orbitals brings, so the crystal may be unstable against one.", "The hull is built from a list of measured and predicted phases of these elements, in the same method. Most of those were relaxed by a learned potential and then loosely by DFT, which in a few left the potential's cell as it was.", "In our tests the cohesive energies of 22 transition metals missed by 0.4 eV per atom on average, and a compound carries its elements' errors in proportion.", "The states at the Fermi level are averaged over about 0.1 eV.", "Our list of phases has no other structure of this formula, so none was compared.", "The relaxed crystal is itself among the listed phases, one from the Materials Project.", "r²SCAN puts the magnetic metals Cr, Fe and Co too low in energy beside many of their compounds, so one that has been made can seem unstable, most of all where that element is among its competing phases. In our tests, the formation energies of CoSb, Co₂P, Zr₂Co, HfCo₂, FeGe, FeSi and Cr₃Si lay about 0.1 to 0.2 eV per atom above measured ones, but those of Pt's alloys with Cr or Fe (CrPt₃, FePt, FePt₃ and Fe₃Pt) lay about as far below.", "r²SCAN can give a metal moments that are too large, or that the real one lacks, and can choose the wrong order."], "structure": {"cell": {"a": 3.019, "c": 6.207}, "sites": [["Ti", "1a", 0, 0, 0], ["Cr", "1b", 0, 0, 0.5], ["B", "4h", "1/3", "2/3", 0.2587]], "relaxed_in": "r²SCAN", "before_relaxation": {"source": "a calculated one from the Materials Project", "space_group": "P6/mmm", "cell": {"a": 3.016, "c": 6.132}, "sites": [["Ti", "1a", 0, 0, 0], ["Cr", "1b", 0, 0, 0.5], ["B", "4h", "1/3", "2/3", 0.2596]]}}, "values": {"formation_energy_eV_per_atom": -0.719, "energy_above_hull_meV_per_atom": 14, "cohesive_energy_eV_per_atom": 6.21, "band_gap_eV": 0.0, "states_at_fermi_level_per_eV_per_atom": 0.29, "unenhanced_sommerfeld_coefficient_mJ_per_K2_per_mol_of_atoms": 0.67, "density_g_per_cm3": 4.85, "volume_Å3_per_atom": 8.17, "magnetic_order": "ferromagnetic", "kind_of_order_is_decided_in_this_method": true, "net_moment_μB_per_formula_unit": 2.0, "dimensions_of_bonding": 3, "is_polar": false, "nearest_neighbours_Å": {"B–B": 1.74, "Cr–B": 2.3, "Ti–B": 2.37}, "neighbours": {"Ti": "12 B at 2.37 Å, 6 Ti at 3.02 Å and 2 Cr at 3.10 Å", "Cr": "12 B at 2.30 Å, 6 Cr at 3.02 Å and 2 Ti at 3.10 Å", "B": "3 B at 1.74 Å, 3 Cr at 2.30 Å and 3 Ti at 2.37 Å"}, "lowest_mixture_of_other_formulas": [{"formula": "CrB2", "space_group": "P6/mmm", "share_of_atoms": 0.5, "formation_energy_eV_per_atom": -0.351, "structure_is_from": "the Materials Project"}, {"formula": "TiB2", "space_group": "P6/mmm", "share_of_atoms": 0.5, "formation_energy_eV_per_atom": -1.115, "structure_is_from": "the Materials Project"}], "energy_above_that_mixture_meV_per_atom": 14}, "notes_on_the_results": {"notes": ["The formation energy is relative to ω-Ti (lower in r²SCAN than its usual form), antiferromagnetic bcc Cr and α-rhombohedral B.", "Its electrons could fill whole bands, but these overlap the next by at least 1.42 eV."]}, "run_times": {"relaxation_and_ground_state": ["The learned potential PET-OMat, first guess at the structure, which DFT may not use (6 atoms): 9 s on 4 vCPUs (Intel Xeon).", "r²SCAN single point, 12 runs: from 3 s (6 atoms, 256 k-points, spin-polarised) to 20 s (12 atoms, 432 k-points, spin-polarised, light settings) on 4 vCPUs, summing to 2.0 min.", "r²SCAN single point, 4 runs (spin-polarised): from 5 s (12 atoms, 432 k-points, light settings) to 30 s (24 atoms, 512 k-points) on 16 vCPUs, summing to 48 s.", "r²SCAN single point, 2 runs (spin-polarised, light settings): 3 s (12 atoms, 363 k-points) and 3 s (24 atoms, 216 k-points) on one H100 GPU.", "r²SCAN relaxation, 3 runs (spin-polarised): from 13 s (6 atoms, 864 k-points, 7 steps) to 17 s (12 atoms, 432 k-points, 9 steps) on 4 vCPUs, summing to 47 s.", "r²SCAN relaxation (24 atoms, 180 k-points, spin-polarised, 6 steps): 4 s on one H100 GPU.", "r²SCAN single point with band energies (6 atoms, 2,048 k-points, bands at 330 k-points, spin-polarised): 8 s on 4 vCPUs (AMD EPYC 9R45).", "Together these used 25 vCPU-minutes and 9 s of an H100."]}}